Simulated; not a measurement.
{"formula": "V2Ga", "space_group": "Cmcm", "property": "magnetic ordering temperature, exchange couplings and magnons", "method": {"name": "r²SCAN linear response, with a classical Monte Carlo", "program": "The DFT code and UppASD 6.0.2"}, "notes": ["The spins are turned slightly, with all the electrons free to relax, and the energy is mapped on E = −Σ J e·e over pairs of unit vectors, so a positive J favours parallel spins.", "The Curie–Weiss temperature is much rougher than an ordering temperature, and can have the wrong sign where couplings compete.", "A coupling's neighbours are the number of such pairs that an atom of its first site has, on average.", "An element's sites are numbered as they come in the structure."], "caution": "Some of these results are doubtful; see the notes after them.", "structure": {"cell": {"a": 4.066, "b": 12.096, "c": 3.345}, "sites": [["V", "4c", 0, 0.0789, 0.25], ["V", "4c", 0, 0.7616, 0.25], ["Ga", "4c", 0, 0.4084, 0.25]], "relaxed_in": "r²SCAN", "starting_structure": "a calculated one from the Alexandria database"}, "values": {"neel_temperature_K": 218, "mean_field_temperature_K": 472, "curie_weiss_temperature_K": -733, "model_keeps_the_order": true, "magnon_bandwidth_meV": 336, "mean_spins_with_what_they_induce_μB": {"V1": 0.94, "V2": 0.31}, "chief_couplings": [{"pair": "V1–V1", "distance_Å": 2.54, "neighbours": 2, "spins": "opposed", "J_meV": -56.2}, {"pair": "V1–V1", "distance_Å": 3.34, "neighbours": 2, "spins": "parallel", "J_meV": -15.8}, {"pair": "V1–V1", "distance_Å": 4.91, "neighbours": 4, "spins": "half opposed", "J_meV": 3.3}, {"pair": "V1–V1", "distance_Å": 5.26, "neighbours": 4, "spins": "opposed", "J_meV": -6.9}, {"pair": "V1–V2", "distance_Å": 2.55, "neighbours": 2, "spins": "opposed", "J_meV": -8.1}, {"pair": "V1–V2", "distance_Å": 3.0, "neighbours": 2, "spins": "half opposed", "J_meV": -3.4}, {"pair": "V2–V2", "distance_Å": 2.65, "neighbours": 4, "spins": "half opposed", "J_meV": -3.2}, {"pair": "V2–V2", "distance_Å": 3.34, "neighbours": 2, "spins": "parallel", "J_meV": -2.2}]}, "ground_state": {"method": "r²SCAN", "program": "dft", "energy_above_hull_meV_per_atom": 44, "magnetic_order": "antiferromagnetic"}, "notes_on_the_results": {"notes": ["The state that began with all its spins parallel has lost its moments, and lies 6.0 meV per spin above this order in r²SCAN, which is far less than parallel spins do in the model. So its spins don't follow the model, and none of these values can be relied on.", "In this calculation it is a metal.", "All of one atom's couplings add up to: V1 +135, V2 +10.2 meV. In such a sum each counts as positive where it favours this order. The model fades them out between 12 and 24 Å, and each sum is of the faded ones, though the chief couplings are given whole. In the model, parallel spins lie 105 meV per spin above this order, with the structure held.", "This order isn't quite stable in the model, but cooling it in UppASD finds nothing that is lower by a thousandth of its energy.", "Moments this small change their size as they turn, which the model leaves out, so the temperatures may be wrong by a factor of two or more. Couplings that oppose this order cancel 48% of those that favour it. The Monte Carlo's figure is sensitive to errors in that share.", "The magnons are from linear spin-wave theory without anisotropy, and a softer mode lies below the long waves, so no speed is given for them. The higher magnons would be broadened by the electrons' spin flips. The model holds these small moments at a fixed size, so its magnons may be far off.", "The response is on a k-mesh of 576 points, with a smearing of 0.1 eV.", "A metal's distant couplings converge slowly. In our test on 142 metals of up to 16 atoms, by the force theorem, a k-mesh 1.5 times as fine, with the couplings faded out by 36 Å, changed the mean-field temperature by a median 1%. It changed those stiffnesses and magnon speeds that we would give as values by a median 3%, and one in ten by over 14%, and it reversed the order's stability against small turns in 9 of the metals.", "The remaining notes are on the crystal's structure and ground state.", "Another structure of this formula, one from OQMD in space group I4/mmm, lies 8 meV per atom below the crystal.", "DFT often gives a metal weak moments that the real one lacks, so this one's may not be real.", "In its magnetic order, a distortion strains the crystal by up to 0.2%, which is averaged out in the structure that is given."]}, "run_times": {"this_property": ["r²SCAN single point (12 atoms, 96 k-points, spin-polarised, light settings): 15 s on 4 vCPUs (Intel Xeon).", "r²SCAN single point with exchange couplings (12 atoms, 576 k-points, spin-polarised): 7.7 min on 16 vCPUs (Intel Xeon).", "UppASD, classical Heisenberg Monte Carlo temperature scan with the model's ground state and spin waves (8 spins and 11,132 couplings per cell, supercells of some thousands of spins): 11 min on 4 vCPUs (AMD EPYC).", "Together these used 2.8 vCPU-hours."]}}